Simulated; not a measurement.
{"formula": "Mg4Ta2O9", "space_group": "P-3c1", "property": "the electronic and static permittivities, Born charges and optical vibrations at Γ", "method": {"name": "the dielectric response, starting from the crystal as relaxed in B3LYP", "program": "our DFT code", "run_in": "B3LYP", "by_quantity": ["birefringence: B3LYP, of the electrons alone, at long wavelengths; in size", "refractive index: B3LYP, of the electrons alone, at long wavelengths"], "in_general": "Perturbation theory gives the electronic permittivity and, except in most magnets, the Born charges. Where it can't take the ground state's functional, another stands in. Harmonic vibrations give the ions' part. Against measurements, r²SCAN's electronic permittivity was typically 5% off (HSE06's 2%), at worst 31% high or 66% low, and the top frequency 3%. Across 120 crystals, r²SCAN's static permittivity was typically 4% off below 20, and 21% above. Our DFT code gives the electrons' response and force constants. A repeat uses VASP. Our own scripts take slopes where runs give only forces or Berry phases, impose symmetry and sum rules, find the modes, and apply Gonze and Lee's formulas."}, "caution": "Some of these results are doubtful; see the notes after them.", "values": {"electronic_permittivity": 3.46, "static_permittivity": 12.7, "refractive_index": 1.86, "birefringence": 0.02, "lowest_optical_vibration_at_Γ_in_cm⁻¹": 75, "highest_vibration_at_Γ_without_the_longitudinal_shift_in_cm⁻¹": 816, "highest_vibration_at_Γ_with_the_longitudinal_shift_in_cm⁻¹": 816}, "structure": {"cell": {"a": 5.184, "c": 14.155}, "sites": [["Mg", "4d", "1/3", "2/3", 0.0159], ["Mg", "4d", "1/3", "2/3", 0.3084], ["Ta", "4c", 0, 0, 0.1426], ["O", "6f", 0.2883, 0, 0.25], ["O", "12g", 0.0282, 0.345, 0.9153]], "relaxed_in": "B3LYP", "starting_structure": "a measured one from the Crystallography Open Database"}, "notes_on_the_results": {"notes": ["Our DFT code calculated the response to a field and the vibrations at Γ by perturbation theory in B3LYP, for the relaxed crystal. The field's k-mesh was a little too coarse. So the response is corrected by two thirds of the change that r²SCAN shows from that mesh to a converged one, since HSE06's electronic permittivity changed by about that share in our tests. Uncorrected, its mean is 3.45.", "Electronic permittivity ε∞, with the ions held: 3.48 in the plane of a and b and 3.41 along c, with a mean of 3.46. Well below the gap and above the vibrations, the mean gives a refractive index of 1.860, and the birefringence is 0.020, with the lower index for a field along c.", "Born charges in e, as means over directions: Mg1 +2.47, Mg2 +2.10 (principal values +1.62, +2.34 and +2.34), Ta +5.18, O1 −2.14 (principal values −2.64, −2.38 and −1.41), O2 −2.18 (principal values −3.56, −1.63 and −1.34).", "Static permittivity, with the ions free and the cell held: 12.2 in the plane of a and b and 13.7 along c, with a mean of 12.7. Of the 9.20 that the ions add to the mean, 2.07 comes from the vibration at 288 cm⁻¹ (kinetic energy 77% O and 13% Mg), 1.79 from that at 296 cm⁻¹ (50% Mg and 48% O) and 0.85 from that at 373 cm⁻¹ (87% O and 12% Mg). The lowest vibration that adds 0.1 or more is at 75 cm⁻¹ (70% Ta, 16% O and 14% Mg), and adds 0.13. The polar vibrations' mean frequency, weighted by what each adds and taken over inverse squares, is 293 cm⁻¹.", "Optical vibrations at Γ, without the longitudinal shift, run from 75 to 816 cm⁻¹, and number 87. The lowest one's kinetic energy is 70% Ta, 16% O and 14% Mg, and the highest one's 97% O. With the field that a long polar wave brings, the polar vibrations reach 805 cm⁻¹ at most, so the highest frequency is still the 816 of one that isn't polar."], "on_the_method": {"caveats": ["Our DFT code calculated the response to a field and the vibrations at Γ by perturbation theory in B3LYP, for the relaxed crystal. The field's k-mesh was a little too coarse. So the response is corrected by two thirds of the change that r²SCAN shows from that mesh to a converged one, since HSE06's electronic permittivity changed by about that share in our tests."]}}, "run_times": {"this_calculation": ["Our DFT code, B3LYP DFPT Γ-point phonons with their ground state (30 atoms, 36 k-points): 24 min on 32 vCPUs (AMD EPYC).", "Our DFT code, B3LYP single point (30 atoms, 9 k-points): 35 s on 16 vCPUs (Intel Xeon).", "Our DFT code, B3LYP DFPT permittivity and Born charges with their ground state (30 atoms, 9 k-points): 5.7 min on 16 vCPUs (Intel Xeon).", "Our DFT code, r²SCAN DFPT permittivity and Born charges with their ground state, 2 runs (30 atoms): 18 s (9 k-points) and 3.9 min (36 k-points, 36-point k-mesh for the field's response in a reduced basis) on 16 vCPUs.", "Together these used 16 vCPU-hours."]}}